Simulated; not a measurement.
{"formula": "CsMoO3(IO3)", "space_group": "Pna2_1", "property": "effective masses", "method": {"name": "r²SCAN without spin–orbit coupling or phonons, as the bare bands' conductivity masses, averaged over each edge's carriers at 300 K", "program": "The DFT code and BoltzTraP2 26.3.1", "known_error": "We have no test on bands as narrow as its holes', whose masses depend strongly on the functional, and whose real carriers often hop as small polarons, while in our tests the electrons' masses of 12 semiconductors were 8% off HSE06's."}, "notes": ["A carrier's mass is the harmonic mean over directions.", "The distance to the next band is the least at one k-point, among the states within 0.1 eV of the edge.", "The remaining notes are on the crystal's structure and ground state.", "The gap in r²SCAN is typically 20 to 30% too narrow, by our tests."], "values": {"electron_mass_mₑ": 2.7, "electron_masses_by_direction_mₑ": {"along c": 0.97, "along b": 17, "along a": 29}, "electron_density_of_states_mass_mₑ": 4.7, "effective_density_of_conduction_states_at_300_K_per_cm3": 2.6e+20, "conduction_bottom_at": "Γ", "distance_to_the_next_conduction_band_eV": 0.0, "hole_mass_mₑ": 3.3, "hole_masses_by_direction_mₑ": {"along a": 1.7, "along c": 5.4, "along b": 7.1}, "hole_density_of_states_mass_mₑ": 4.1, "effective_density_of_valence_states_at_300_K_per_cm3": 2.1e+20, "valence_top_at": "Γ", "distance_to_the_next_valence_band_eV": 0.0}, "structure": {"cell": {"a": 7.926, "b": 10.492, "c": 7.44}, "sites": [["Cs", "4a", 0.0151, 0.1225, 0], ["Mo", "4a", 0.0063, 0.4718, 0.2302], ["I", "4a", 0.2255, 0.7393, 0.0571], ["O", "4a", 0.0569, 0.51, 0.9683], ["O", "4a", 0.0727, 0.1582, 0.5457], ["O", "4a", 0.1385, 0.6425, 0.671], ["O", "4a", 0.1399, 0.6546, 0.2544], ["O", "4a", 0.1896, 0.3862, 0.2619], ["O", "4a", 0.2165, 0.3835, 0.6767]], "relaxed_in": "r²SCAN", "starting_structure": "a measured one from the Crystallography Open Database"}, "ground_state": {"method": "r²SCAN", "program": "dft", "energy_above_hull_meV_per_atom": 0, "magnetic_order": "none"}, "run_times": {"this_property": ["r²SCAN single point with band energies, 6 runs (36 atoms, 3×3×3 k-mesh): from 14 s (bands at 4 k-points) to 2.6 min (bands at 320 k-points) on 16 vCPUs (AMD EPYC), summing to 10 min.", "BoltzTraP2, band interpolation and Boltzmann transport (36 atoms, 9 bands, 398 irreducible k-points): 8 s on 4 vCPUs (AMD EPYC).", "Together these used 2.7 vCPU-hours."]}}